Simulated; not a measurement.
{"formula": "RbU(SO4)2", "space_group": "P6_3/mmc", "property": "a calculation that gave no result", "of": {"calculation": "a slab", "settings": {"faces": 3, "most_electrons": 3000, "hybrid_electrons": 1650, "states": true, "thickness": 12, "hybrid": true}, "face": "(2 1 -3 0)", "cut": "2 of 2"}, "method": {"name": "a slab, for the crystal as relaxed in r²SCAN+U (U = 1 eV on uranium)", "program": "dft"}, "notes": ["The remaining notes are on the crystal's structure and ground state.", "A real form can lie above another if it is made at high pressure or temperature. DFT can also misrank two forms, as r²SCAN puts rutile above anatase, and hcp Co above bcc.", "The ground state's moments on uranium are the spins alone, without the orbital moments that spin–orbit coupling brings. The real moments on uranium, and their order, may be quite different, or they may vanish.", "In our tests on UO₂, CeO₂ and CeF₃, the gap in r²SCAN+U was about 1 to 3 eV too narrow (against the measured gaps in Chen and Kaltsoyannis, J. Phys. Chem. C 126, 11426, 2022; Lukens et al., Chemical Science, 2023; and Itoh et al., Journal of Luminescence, 2009).", "With spin–orbit coupling a gap in r²SCAN+U is usually too narrow, so it needn't be nearer the real one than the gap without.", "r²SCAN+U can choose the wrong magnetic order, or give one to a crystal that really has none."], "caution": "The crystal's structure or ground state is in some doubt; see the notes after the results.", "structure": {"cell": {"a": 5.325, "c": 14.1}, "sites": [["Rb", "2c", "1/3", "2/3", 0.25], ["U", "2a", 0, 0, 0], ["S", "4f", "1/3", "2/3", 0.5967], ["O", "4f", "1/3", "2/3", 0.009], ["O", "12k", 0.1819, 0.3638, 0.6312]], "relaxed_in": "r²SCAN+U (U = 1 eV on uranium)", "starting_structure": "a measured one from the Crystallography Open Database"}, "ground_state": {"method": "r²SCAN+U", "program": "dft", "energy_above_hull_meV_per_atom": 27, "magnetic_order": "ferromagnetic", "kind_of_order_is_decided_in_this_method": false}, "notes_on_the_results": {"notes": ["The slab of (2 1 -3 0) gave no values. A run needed more time or memory than it was given.", "The remaining notes are on the crystal's structure and ground state.", "Another structure of this formula, in space group P6_3/mmc too, with much the same sites, lies 6 meV per atom below the crystal.", "The magnetic order is undecided, since the lowest states are too close to rank with confidence.", "The gap depends on the order: in r²SCAN+U and on the same k-points, another state, with opposed spins and no net moment, has a gap that is 0.07 eV wider."]}, "run_times": {"this_calculation": ["The learned potential PET-OMat, first guess at the structure, which DFT may not use (24 atoms): 10 s on 4 vCPUs (Intel Xeon).", "The learned potential PET-OMat, screening and relaxations of candidate slabs, 5 runs: from 10 s (at most 96 atoms) to 13 min (at most 96 atoms, 8 faces) on 16 vCPUs, summing to 33 min.", "r²SCAN+U relaxation in a fixed cell, with its SCF unconverged, 6 runs (4 k-points, spin-polarised, cell with vacuum): from 25 min (120 atoms) to 54 min (144 atoms) on 32 vCPUs (Intel Xeon), summing to 4.2 h.", "r²SCAN+U relaxation in a fixed cell, out of memory, 3 runs (4 k-points, spin-polarised, cell with vacuum): from 10 s (120 atoms) to 18 s (144 atoms) on 32 vCPUs (Intel Xeon), summing to 45 s.", "r²SCAN+U single point, with its SCF unconverged, 4 runs (144 atoms, 8 k-points, spin-polarised, cell with vacuum): 64 to 95 min each on 32 vCPUs, summing to 5.5 h.", "r²SCAN+U single point, out of memory, 2 runs (144 atoms, 8 k-points, spin-polarised, cell with vacuum): 19 to 21 s each on 32 vCPUs (Intel Xeon).", "r²SCAN+U single point with band energies (24 atoms, 32 k-points, bands at 1 k-point, spin-polarised): 56 s on 4 vCPUs (Intel Xeon).", "HSE06 single point with band energies, 2 runs (24 atoms, 32 k-points, bands at 2 k-points, spin-polarised): 2.4 to 5.0 min each on 16 vCPUs (Intel Xeon).", "PBEsol+U single point, 6 runs (24 atoms, 9 k-points, spin-polarised): 8 to 87 s each on 4 vCPUs (AMD EPYC), summing to 4.0 min.", "PBEsol+U search for the lowest filling of the orbitals (24 atoms, 9 k-points, spin-polarised, light settings): 2.5 min on 4 vCPUs (AMD EPYC).", "Together these used 323 vCPU-hours."]}}